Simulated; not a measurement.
{"formula": "Ag4BiF8", "space_group": "R-3m", "property": "plasma frequency and Fermi velocity", "method": {"name": "r²SCAN", "program": "The DFT code and BoltzTraP2 26.3.1", "known_error": "In our tests on 28 metals, its plasma frequencies missed the measured ones by 13% in the median and were mostly too high, most of all in the magnets Fe and FeSn, at 1.7 and 2.6 times the measured."}, "notes": ["BoltzTraP2 interpolated the bands from 288 irreducible k-points. The sums over the Fermi surface are at 300 K, without spin–orbit coupling. The plasma frequency is Drude's, unscreened. All electrons are taken to have one mean free path λ, which isn't calculated. Correlations that make electrons heavier are left out.", "These are the figures of the magnetic order that is given, and can change much with that order.", "The remaining notes are on the crystal's structure and ground state.", "Without a U, r²SCAN can turn an insulating oxide or halide with moments into a metal.", "r²SCAN can give a metal moments that are too large, or that the real one lacks, and can choose the wrong order."], "caution": "Some of these results are doubtful; see the notes after them.", "values": {"plasma_frequency_eV": 0.75, "rms_fermi_velocity_1e5_m_per_s": 0.89, "resistivity_times_mean_free_path_1e-16_ohm_m2": 85.8, "lowest_plasma_frequency_eV": 0.06, "highest_plasma_frequency_eV": 0.92, "resistivity_times_mean_free_path_along_best_axis_1e-16_ohm_m2": 57.4, "resistivity_times_mean_free_path_along_worst_axis_1e-16_ohm_m2": null, "spin_polarisation_of_current_percent": -100}, "structure": {"cell": {"a": 6.82, "c": 17.739}, "sites": [["Ag", "3a", 0, 0, 0], ["Ag", "9e", 0.5, 0, 0], ["Bi", "3b", 0, 0, 0.5], ["F", "6c", 0, 0, 0.2802], ["F", "18h", 0.152, 0.848, 0.5803]], "relaxed_in": "r²SCAN", "starting_structure": "a calculated one from the Alexandria database"}, "ground_state": {"method": "r²SCAN", "program": "dft", "energy_above_hull_meV_per_atom": 138, "magnetic_order": "ferromagnetic", "kind_of_order_is_decided_in_this_method": false}, "notes_on_the_results": {"notes": ["The plasma frequency is 0.92 eV in the ab plane and 0.06 along c, with a root mean square of 0.75.", "The resistivity times λ is 57.4 × 10⁻¹⁶ Ω m² in the ab plane and 9100 along c, with a harmonic mean of 85.8. A product of over 999 isn't given as a value, since it is only rough, and the k-mesh's noise can make it far too low.", "The mean plasma frequency is 0.00 eV for the majority spin and 0.75 eV for the minority spin, which add in squares. In these sums the two spins have 0.00 and 0.50 states per eV and atom. With one relaxation time, the current's spin polarisation is 100%, in favour of the minority spin.", "A plasma frequency under 0.2 eV may be mostly the k-mesh's noise.", "The remaining notes are on the crystal's structure and ground state.", "The magnetic order is undecided, since the lowest states are too close to rank with confidence.", "The ground state's Fermi level lies about 0.1 eV below a gap of about 1.9 eV, with 1 hole between them for every 13 atoms."]}, "run_times": {"this_property": ["r²SCAN single point with band energies, 5 runs (13 atoms, 8×8×8 k-mesh, spin-polarised): from 17 s (bands at 44 k-points) to 38 s (bands at 320 k-points) on 16 vCPUs (AMD EPYC), summing to 2.5 min.", "BoltzTraP2, band interpolation and Boltzmann transport, 3 runs (13 atoms, 5 bands): from 3 s (44 irreducible k-points) to 3 s (288 irreducible k-points) on 4 vCPUs (AMD EPYC), summing to 9 s.", "Together these used 40 vCPU-minutes."]}}